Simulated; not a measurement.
{"formula": "HfFeCo2", "space_group": "R-3m", "property": "Bader charges", "method": {"name": "r²SCAN, with Bader's analysis of the density", "program": "our DFT code", "known_error": "In our tests on over 100 crystals, our DFT code's and VASP's mean charges of an element differed by 0.01 e in the median, and by about 0.3 e at most, in perchlorates, where our DFT code's match a calculation with all the electrons."}, "notes": ["Sites are numbered by element in the order of the structure's list, and are given only where an element's atoms differ by 0.05 e or more.", "A Bader charge is not an oxidation state: in a salt it's usually smaller, and in an alloy it also counts how the atoms share the space.", "Our own script averages the atoms' charges, and gives any maximum of the density on a bond between two like atoms of a non-metal or metalloid to those atoms.", "Electrons between the atoms, as in an electride, count as an atom's unless the density has a maximum there.", "The values leave out spin–orbit coupling.", "The remaining notes are on the crystal's structure and ground state.", "r²SCAN puts the magnetic metals Cr, Fe and Co too low in energy beside many of their compounds, so one that has been made can seem unstable, most of all where that element is among its competing phases.", "r²SCAN can give a metal moments that are too large, or that the real one lacks, and can choose the wrong order."], "values": {"mean_charges_e": {"Hf": 1.5, "Fe": -0.21, "Co": -0.64}, "charges_of_unlike_sites_e": {"Hf1": 1.58, "Hf2": 1.46, "Fe1": -0.34, "Fe2": -0.15}, "mean_basin_volumes_Å3": {"Hf": 13.9, "Fe": 12.6, "Co": 13.5}}, "structure": {"cell": {"a": 4.904, "c": 23.139}, "sites": [["Hf", "3a", 0, 0, 0], ["Hf", "6c", 0, 0, 0.1412], ["Fe", "3b", 0, 0, 0.5], ["Fe", "6c", 0, 0, 0.3343], ["Co", "18h", 0.1644, 0.8356, 0.2495]], "relaxed_in": "r²SCAN", "starting_structure": "a calculated one from the Alexandria database"}, "ground_state": {"method": "r²SCAN", "program": "our DFT code", "energy_above_hull_meV_per_atom": 96, "magnetic_order": "ferromagnetic"}, "run_times": {"this_property": ["Our DFT code, r²SCAN single point with Bader charges (12 atoms, 675 k-points, spin-polarised): 38 s on 16 vCPUs (AMD EPYC)."]}}